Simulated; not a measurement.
{"formula": "PtAu15", "space_group": "P-6m2", "property": "optical response and colour of a metal", "method": {"name": "r²SCAN", "program": "dft", "known_error": "In our tests on 21 metals, its reflectance near 633 nm missed the measured one by 4 percentage points in the median, but by 19 to 28 in copper, TiN and AuAl₂, and in an earlier test by 38 in VN."}, "notes": ["The spectrum is that of independent particles, without local fields or spin–orbit coupling. The free electrons' damping isn't calculated, but taken as 0.1 eV. The transitions between bands are smeared by 0.1 eV, and their lifetimes, which would smooth peaks and dips, are left out.", "A reflectance is a flat surface's at normal incidence, and the colour is that of its mirror reflection in daylight. They and ε are means over polarisations. The film is free-standing and has that mean ε, and the sunlight is AM1.5G. The sphere is far smaller than the wavelength, and a value for a range is a mean over photon energy.", "r²SCAN puts the filled d bands of Au too high, so any transitions from them begin too low, in a true metal by some tenths of an eV.", "The lowest plasmon is taken as the first energy at which ε₁ rises through zero with an ε₂ under 2, or under 5 if that zero is sharp. The strongest peak of energy loss can lie far higher. Over 8 eV ε₁ often grazes zero, so the plasmon can be many eV wide, and another zero could have counted. Its energy hasn't been tested against measurement."], "structure": {"cell": {"a": 5.757, "c": 9.709}, "sites": [["Pt", "1a", 0, 0, 0], ["Au", "1b", 0, 0, 0.5], ["Au", "2h", "1/3", "2/3", 0.2516], ["Au", "3j", 0.4994, 0.5006, 0], ["Au", "3k", 0.5008, 0.4992, 0.5], ["Au", "6n", 0.8342, 0.1658, 0.2473]], "relaxed_in": "r²SCAN", "starting_structure": "a calculated one from the Alexandria database"}, "values": {"unscreened_plasma_energy_of_free_electrons_eV": 7.29, "least_unscreened_plasma_energy_over_polarisations_eV": 7.23, "polarisation_of_plasmon_and_onset": "none, as they are those of the mean ε", "lowest_plasmon_eV": 22.43, "interband_onset_eV": null, "reflectance_percent": {"450 nm": 51, "550 nm": 57, "633 nm": 68, "650 nm": 72}, "permittivity_at_633_nm": {"ε1": -8.7, "ε2": 7.5}, "interband_ε2": {"0.5 eV": 44, "0.75 eV": 16, "1 eV": 10, "1.25 eV": 8.9, "1.5 eV": 9.1, "2 eV": 7.2, "3 eV": 8.0, "5 eV": 4.5}, "plasmonic_quality_−ε1/ε2_at_633_nm": 1.2, "colour_CIELAB": {"L*": 81, "a*": 3, "b*": 6, "C*": 7}, "sunlight_absorbed_by_an_opaque_piece_percent": 25, "daylight_through_a_10_nm_film_percent": 39, "width_of_hyperbolic_range_eV": 0.0, "absorption_of_a_small_sphere_in_water_um2_per_um3": {"400 to 700 nm": 27, "700 to 1350 nm": 2.6}, "mean_interband_ε2_from_800_to_2500_nm": 14}, "ground_state": {"method": "r²SCAN", "program": "dft", "energy_above_hull_meV_per_atom": 12, "magnetic_order": "none"}, "notes_on_the_results": {"notes": ["The free electrons' plasma energy is 7.29 eV (7.3 across c and 7.2 along c). The mean ε₁ first rises through zero at 5.05 eV, but with an ε₂ of 4.5 that is too damped to count as a plasmon. With such a loss a zero counts only if its width is under a fifth of its energy, and this one's width is 4.99 eV. The lowest zero that is sharp, or has little loss, is the plasmon at 22.43 eV.", "Up to 8 eV, the mean ε₂ of the transitions between bands has a local peak of 9.6 at 2.3 eV. It is already over 1 at 0.3 eV, the lowest energy that is looked at, so no onset is given. A clear window, in which it stays under 1 just above the plasmon, is looked for only where the plasmon lies under 5 eV.", "At 633 nm, depending on the polarisation, it reflects 70% across c and 65% along c, a contrast of 4 points by the unrounded values.", "The absorption of a small sphere of it in water has no strong, clear peak between 0.5 and 5 eV, but rises to 75 μm² per μm³ by 5 eV. The sphere's plasmon needs ε₁ near −3.5 and a small ε₂.", "From 4.94 eV to 5.35 eV, ε₁ is negative for one polarisation and positive for another. But to count as hyperbolic it has to be larger in size than ε₂ in both, and no such range is 0.05 eV wide. Within that stretch it comes nearest at 5.12 eV, where ε is 0.35 + 4.5i across c and −0.33 + 4.3i along c."]}, "run_times": {"this_property": ["r²SCAN single point with independent-particle optics (16 atoms, 320 k-points, 240 bands, k·p interpolation between the k-points): 6.4 min on 4 vCPUs (Intel Xeon)."]}}